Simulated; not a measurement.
{"formula": "NaUS3", "space_group": "P2_1/m", "property": "Bader charges", "method": {"name": "r²SCAN+rVV10, with Bader's analysis of the density", "program": "our DFT code", "known_error": "In our tests on over 100 crystals, our DFT code's and VASP's mean charges of an element differed by 0.01 e in the median, and by about 0.3 e at most, in perchlorates, where our DFT code's match a calculation with all the electrons."}, "notes": ["Sites are numbered by element in the order of the structure's list, and are given only where an element's atoms differ by 0.05 e or more.", "A Bader charge is not an oxidation state: in a salt it's usually smaller, and in an alloy it also counts how the atoms share the space.", "Our own script averages the atoms' charges, and gives any maximum of the density on a bond between two like atoms of a non-metal or metalloid to those atoms.", "The values leave out spin–orbit coupling.", "The remaining notes are on the crystal's structure and ground state.", "A partly filled 5f shell has several states in r²SCAN, and a calculation can end in one that is up to 0.1 eV per atom above the lowest, with another gap and another ranking of the magnetic orders.", "The ground state's moments on uranium are the spins alone, without the orbital moments that spin–orbit coupling brings. The real moments on uranium, and their order, may be quite different, or they may vanish.", "r²SCAN puts the filled 5f levels of uranium too high and the empty ones too low, so the real gap may be much wider than r²SCAN's.", "With spin–orbit coupling a gap in r²SCAN+rVV10 is usually too narrow, so it needn't be nearer the real one than the gap without.", "r²SCAN+rVV10 can choose the wrong magnetic order, or give one to a crystal that really has none."], "structure": {"cell": {"a": 6.937, "b": 4.04, "c": 9.437, "beta": 99.76}, "sites": [["Na", "2e", 0.2053, 0.25, 0.4411], ["U", "2e", 0.352, 0.25, 0.8252], ["S", "2e", 0.0167, 0.25, 0.6986], ["S", "2e", 0.5587, 0.25, 0.3323], ["S", "2e", 0.7069, 0.25, -0.003]], "relaxed_in": "r²SCAN+rVV10", "starting_structure": "a calculated one from the Alexandria database"}, "values": {"mean_charges_e": {"Na": 0.86, "U": 2.17, "S": -1.01}, "charges_of_unlike_sites_e": {"S1": -1.01, "S2": -1.08, "S3": -0.94}, "mean_basin_volumes_Å3": {"Na": 9.6, "U": 18.8, "S": 33.7}}, "ground_state": {"method": "r²SCAN+rVV10", "program": "our DFT code", "energy_above_hull_meV_per_atom": 132, "magnetic_order": "antiferromagnetic"}, "run_times": {"this_property": ["Our DFT code, r²SCAN+rVV10 single point with Bader charges (20 atoms, 72 k-points, spin-polarised): 84 s on 16 vCPUs (Intel Xeon)."]}}